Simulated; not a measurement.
{"material": "amorphous C₅₈H₄₂ at 2.043 g/cm³", "family": "covalent amorphous films", "design": {"base": "C", "second": "H", "second_percent": 42, "third": null, "third_percent": 0, "fourth": null, "fourth_percent": 0, "packing": 83}, "nominal_atomic_percent": {"C": 58.0, "H": 42.0}, "method": "One cell of this glass, which learned potentials quenched from the melt and DFT then relaxed. One cell's values scatter about the glass's. Springs hindered gas molecules from forming while it was hot, and where there is Si they also hinder any O from bonding to C or H. The density is an input. So fast a quench leaves far more dangling bonds than a real film has, and the composition may really crystallise or unmix. VASP then calculated the cells in r²SCAN+rVV10 at one k-point, without spin. A cell counts as relaxed if no force is over 0.15 eV/Å. A learned potential proposes how the ions follow a strain or a field, and directions in which it slides are pinned. That can leave one cell's modulus a fifth too high. The moduli are Voigt's averages, an upper bound. Neighbours are counted within 0.4 Å of the sum of their covalent radii but not across four-membered rings, and their means are over the atoms other than hydrogen. The mean bond length averages each kind of bond's median, and leaves out bonds to hydrogen. The formation energy is from the elements' crystals and molecules, whose runs had their own cutoff and k-meshes, with no correction. The electrons' responses are plain r²SCAN's. The spectrum is of independent electrons on a finer mesh, with the empty bands raised by HSE06's shift. The index is at 633 nm, from ε∞ in a finite field, with that spectrum's dispersion. A defect's absorption can pull a cell's index below √ε∞.", "check_against_measurements": {"summary": "Against measurements on deposited films, at their measured densities, this method's mean error, and its root-mean-square error in a change, were: Young's modulus 15% high and 31% (9 cases, and 4 with no value); index 31% high and 76% (10 cases, and 7 with no value); dielectric constant κ 4% low and 23% (13 cases, and 1 with no value). Over amorphous materials of all sorts, they were 1% high and 2% for 50 bond lengths, and 1% high and 13% for 53 coordination numbers. The index did no better than predicting no change. No formation energy or thermal conductivity was compared.", "properties": {"Young's modulus": {"bar": "missed, with an error in a change of 31%, against a bar of 22% and 143% for predicting no change", "least_change_taken_as_resolved": "37%"}, "dielectric constant κ": {"bar": "missed, with an error in a change of 23%, against a bar of 15% and 40% for predicting no change", "least_change_taken_as_resolved": "27%"}, "mean bond length": {"bar": "missed, with an error in a change of 2.7% among films, against a bar of 2% and 22% for predicting no change", "least_change_taken_as_resolved": "4%"}, "mean coordination number": {"bar": "missed, with an error in a change of 13% (15% among films), against a bar of 10% and 69% for predicting no change", "least_change_taken_as_resolved": "17%"}}, "failed": {"refractive index": "an error in a change of 76%, against a bar of 3.5% and 18% for predicting no change"}}, "atoms_in_the_cell": {"C": 83, "H": 60}, "density_g_per_cm3": 2.043, "youngs_modulus_gpa": 171.996, "mean_coordination": 3.518, "mean_bond_length_angstrom": 1.483, "formation_energy_ev_per_atom": 0.187, "pressure_gpa": 12.912, "bulk_modulus_gpa": 140.79, "shear_modulus_gpa": 66.336, "hse06_gap_between_levels_at_gamma_ev": 0.301, "failures": ["It gave no response to a field. Its gap in r²SCAN is under 0.25 eV, which is too narrow for a finite field."], "structure_from_the_learned_potential": {"cubic_cell_side_angstrom": 9.508, "positions_angstrom": {"C": [[1.453, 8.862, 7.737], [9.068, 3.794, 2.154], [9.119, 0.061, 1.804], [9.498, 2.516, 1.881], [8.004, 6.349, 8.662], [6.675, 4.202, 8.277], [2.691, 2.959, 9.019], [2.412, 3.53, 5.708], [3.19, 8.08, 1.461], [7.373, 0.986, 0.35], [1.857, 5.711, 8.163], [4.598, 4.058, 7.105], [6.021, 5.007, 2.576], [3.146, 3.876, 1.881], [2.652, 6.321, 7.163], [3.921, 1.092, 6.519], [4.585, 2.163, 5.69], [6.779, 1.134, 6.219], [8.629, 1.416, 2.304], [8.738, 8.172, 4.055], [5.769, 3.215, 7.499], [6.115, 2.382, 2.099], [0.716, 8.129, 4.129], [0.32, 4.79, 6.368], [6.644, 3.414, 5.054], [6.166, 5.864, 1.386], [2.143, 5.581, 9.46], [7.915, 3.719, 3.039], [5.519, 6.887, 4.22], [3.943, 9.172, 5.994], [8.494, 0.116, 0.392], [9.057, 2.801, 5.131], [7.171, 1.334, 1.784], [0.492, 5.407, 7.743], [8.389, 6.666, 4.208], [6.959, 9.469, 2.523], [2.974, 0.825, 0.582], [6.065, 2.447, 6.101], [4.244, 1.165, 8.005], [0.442, 1.864, 4.809], [3.913, 9.363, 1.12], [5.428, 2.07, 8.488], [9.174, 3.413, 6.48], [2.07, 3.388, 0.862], [6.295, 0.336, 3.867], [3.862, 3.456, 5.975], [0.44, 7.995, 8.601], [8.2, 8.984, 5.183], [2.948, 1.452, 8.784], [5.853, 4.51, 4.888], [4.726, 4.644, 5.749], [9.248, 6.746, 7.92], [4.784, 1.964, 2.247], [1.305, 7.349, 3.021], [8.954, 9.023, 6.361], [1.222, 2.287, 1.318], [1.606, 4.84, 5.526], [0.193, 4.875, 1.487], [1.454, 8.591, 5.186], [7.05, 0.242, 5.137], [6.575, 3.662, 2.432], [7.259, 0.786, 7.492], [5.81, 5.474, 3.826], [5.866, 6.672, 7.618], [5.134, 9.158, 3.302], [1.792, 1.029, 1.261], [2.863, 8.962, 4.943], [1.623, 0.865, 8.134], [3.997, 7.249, 2.352], [0.81, 8.822, 6.394], [1.821, 8.313, 2.049], [8.25, 8.622, 2.623], [1.329, 4.688, 0.76], [4.348, 0.536, 2.423], [3.797, 2.908, 2.8], [4.873, 7.777, 3.243], [7.92, 3.315, 4.348], [1.098, 9.416, 1.785], [6.694, 1.286, 8.696], [8.315, 9.402, 7.564], [6.976, 5.636, 7.761], [8.871, 8.982, 8.768], [2.388, 6.051, 5.883]], "H": [[4.271, 3.529, 3.558], [9.28, 6.058, 4.212], [0.871, 7.711, 0.045], [6.406, 7.366, 4.615], [7.404, 5.525, 6.765], [4.776, 9.16, 0.489], [3.464, 6.958, 7.456], [1.329, 4.882, 4.469], [5.317, 6.819, 8.551], [2.888, 6.586, 5.096], [4.141, 4.704, 7.831], [3.004, 7.562, 0.517], [4.871, 6.893, 5.094], [3.003, 2.348, 3.289], [0.622, 1.384, 3.87], [6.339, 8.899, 1.833], [6.33, 7.633, 7.38], [8.188, 3.57, 6.881], [2.657, 4.613, 2.518], [3.382, 0.634, 2.924], [6.064, 1.394, 3.797], [2.086, 6.672, 3.352], [2.76, 0.419, 4.434], [1.088, 1.524, 5.588], [4.529, 1.891, 4.647], [9.235, 5.844, 1.519], [1.918, 2.979, 6.49], [0.541, 6.727, 2.589], [8.328, 5.681, 9.443], [7.859, 6.47, 5.13], [4.149, 5.511, 5.579], [3.157, 5.766, 0.28], [5.35, 5.74, 0.676], [9.11, 5.393, 5.847], [0.083, 4.702, 8.463], [7.53, 7.199, 9.141], [8.103, 7.713, 2.046], [3.633, 3.465, 8.948], [7.056, 5.534, 0.891], [7.61, 3.735, 8.592], [4.536, 0.15, 8.271], [6.122, 4.29, 9.208], [3.21, 8.298, 4.175], [7.78, 6.312, 3.391], [2.07, 3.351, 8.223], [1.427, 1.429, 7.236], [3.851, 8.485, 6.821], [5.139, 2.498, 9.442], [0.18, 2.765, 7.185], [8.536, 1.372, 3.377], [2.247, 2.954, 4.809], [4.915, 8.946, 5.574], [2.881, 1.36, 6.423], [6.249, 6.919, 1.608], [2.422, 8.398, 7.741], [5.162, 6.45, 6.843], [3.914, 4.401, 1.316], [8.956, 7.05, 6.925], [3.842, 6.186, 2.377], [0.825, 1.166, 8.797]]}}, "structure_relaxed_by_dft": {"cubic_cell_side_angstrom": 9.508, "positions_angstrom": {"C": [[1.456, 8.849, 7.763], [9.052, 3.819, 2.16], [9.131, 0.089, 1.811], [9.492, 2.55, 1.901], [8.005, 6.349, 8.67], [6.665, 4.208, 8.278], [2.651, 2.975, 9.0], [2.4, 3.509, 5.698], [3.19, 8.094, 1.459], [7.385, 1.008, 0.354], [1.862, 5.704, 8.169], [4.596, 4.057, 7.097], [6.042, 5.018, 2.553], [3.202, 3.902, 1.84], [2.652, 6.299, 7.155], [3.924, 1.072, 6.536], [4.573, 2.15, 5.693], [6.771, 1.132, 6.212], [8.629, 1.437, 2.315], [8.744, 8.174, 4.051], [5.763, 3.214, 7.495], [6.104, 2.378, 2.1], [0.727, 8.127, 4.14], [0.311, 4.774, 6.37], [6.638, 3.396, 5.054], [6.179, 5.897, 1.374], [2.142, 5.61, 9.472], [7.896, 3.735, 3.048], [5.512, 6.874, 4.218], [3.964, 9.139, 6.03], [8.513, 0.136, 0.395], [9.047, 2.787, 5.131], [7.176, 1.331, 1.794], [0.492, 5.393, 7.751], [8.385, 6.659, 4.186], [6.961, 9.46, 2.522], [3.002, 0.873, 0.615], [6.053, 2.446, 6.098], [4.241, 1.17, 8.025], [0.444, 1.86, 4.801], [3.918, 9.391, 1.158], [5.419, 2.08, 8.494], [9.159, 3.397, 6.487], [2.076, 3.423, 0.863], [6.288, 0.307, 3.864], [3.85, 3.44, 5.973], [0.441, 7.99, 8.622], [8.188, 8.964, 5.196], [2.939, 1.464, 8.794], [5.853, 4.495, 4.872], [4.718, 4.618, 5.727], [9.253, 6.742, 7.929], [4.765, 1.963, 2.267], [1.339, 7.361, 3.03], [8.933, 8.996, 6.37], [1.223, 2.32, 1.334], [1.59, 4.819, 5.514], [0.176, 4.91, 1.477], [1.465, 8.575, 5.223], [7.033, 0.226, 5.141], [6.585, 3.662, 2.383], [7.25, 0.785, 7.491], [5.831, 5.465, 3.817], [5.885, 6.69, 7.598], [5.049, 9.147, 3.384], [1.787, 1.071, 1.288], [2.884, 8.909, 4.987], [1.628, 0.858, 8.135], [4.005, 7.242, 2.315], [0.813, 8.799, 6.416], [1.821, 8.332, 2.044], [8.273, 8.633, 2.613], [1.323, 4.722, 0.778], [4.303, 0.536, 2.486], [3.778, 2.936, 2.804], [4.854, 7.765, 3.247], [7.908, 3.296, 4.346], [1.105, 9.443, 1.782], [6.696, 1.296, 8.697], [8.306, 9.393, 7.566], [6.986, 5.639, 7.757], [8.872, 8.983, 8.782], [2.383, 6.025, 5.872]], "H": [[4.226, 3.539, 3.59], [9.276, 6.043, 4.151], [0.866, 7.694, 0.068], [6.393, 7.372, 4.612], [7.433, 5.519, 6.769], [4.802, 9.206, 0.54], [3.457, 6.952, 7.442], [1.3, 4.862, 4.456], [5.365, 6.881, 8.544], [2.886, 6.555, 5.081], [4.145, 4.725, 7.811], [2.988, 7.599, 0.497], [4.865, 6.867, 5.094], [2.948, 2.392, 3.258], [0.647, 1.395, 3.857], [6.32, 8.88, 1.871], [6.359, 7.635, 7.305], [8.171, 3.554, 6.892], [2.771, 4.711, 2.441], [3.32, 0.652, 2.939], [6.056, 1.366, 3.806], [2.196, 6.762, 3.36], [2.794, 0.359, 4.46], [1.088, 1.501, 5.577], [4.513, 1.873, 4.646], [9.213, 5.882, 1.499], [1.903, 2.956, 6.481], [0.638, 6.643, 2.63], [8.328, 5.677, 9.453], [7.871, 6.456, 5.118], [4.14, 5.49, 5.572], [3.157, 5.805, 0.294], [5.329, 5.835, 0.691], [9.101, 5.382, 5.843], [0.076, 4.684, 8.469], [7.528, 7.201, 9.154], [8.151, 7.716, 2.032], [3.582, 3.499, 8.88], [7.033, 5.528, 0.838], [7.598, 3.742, 8.612], [4.531, 0.157, 8.316], [6.094, 4.305, 9.201], [3.229, 8.224, 4.235], [7.759, 6.324, 3.373], [1.98, 3.329, 8.223], [1.447, 1.415, 7.223], [3.903, 8.471, 6.879], [5.13, 2.519, 9.448], [0.163, 2.75, 7.201], [8.535, 1.377, 3.387], [2.249, 2.938, 4.791], [4.93, 8.915, 5.59], [2.878, 1.317, 6.43], [6.329, 6.946, 1.609], [2.427, 8.385, 7.764], [5.156, 6.448, 6.847], [4.002, 4.332, 1.233], [8.964, 7.049, 6.932], [3.938, 6.172, 2.23], [0.815, 1.174, 8.78]]}}, "run_times": ["melt and quenches on learned NEPs in LAMMPS, and an anneal on PET-MAD-S 1.6, 6 runs (142 to 143 atoms): 7,192 to 7,964 s each on 4 vCPUs (AMD EPYC, Intel Xeon).", "r²SCAN+rVV10 relaxation in VASP, 5 runs (143 atoms): 437 to 771 s each on 16 vCPUs (AMD EPYC, Intel Xeon).", "r²SCAN response to a field in VASP, with no result, 2 runs: 51 to 62 s each on 16 vCPUs (AMD EPYC).", "r²SCAN+rVV10 elastic constants in VASP, 5 runs (143 atoms): 839 to 1,818 s each on 16 vCPUs (AMD EPYC).", "HSE06 levels in VASP, 4 runs (143 atoms): 103 to 662 s each on 16 vCPUs (AMD EPYC, Intel Xeon).", "r²SCAN optical spectrum in VASP, 4 runs (143 atoms): 347 to 457 s each on 16 vCPUs (AMD EPYC).", "r²SCAN response to a field in VASP, 2 runs (143 atoms): 1,945 to 2,105 s each on 16 vCPUs (AMD EPYC).", "r²SCAN+rVV10 force constants in VASP, 2 runs (143 atoms): 652 to 724 s each on 16 vCPUs (AMD EPYC, Intel Xeon)."]}